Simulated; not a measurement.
{"formula": "CsGdSe4", "space_group": "P4/nbm", "property": "magnetic ground state among collinear orders", "method": {"name": "r²SCAN+rVV10", "program": "dft", "known_error": "On compounds whose moments are Gd's in our tests, it told rightly whether a magnet has a net moment or is an antiferromagnet in 74 of 88, and gave a net moment to 14 of the 68 antiferromagnets. Its competing phases and elements may have used any of our builds. Put on one zero, their energies agreed within 0.13 meV per atom in nine of ten, but about one magnetic run in fifty ended in another state."}, "notes": ["The moments are spins alone, and a site's is that within a sphere whose radius is about 0.4 of its atom's shortest bond."], "caution": "Some of these results are doubtful; see the notes after them.", "values": {"magnetic_order": "antiferromagnetic", "kind_of_order_is_decided_in_this_method": true, "net_moment_μB_per_formula_unit": 0.0, "site_moments_μB": {"Gd": [7.02, -7.02]}, "list_of_orders": [{"order": "spins opposed in all of the Gd–Gd pairs at 4.45 Å, none at 6.30 Å and all at 8.94 Å", "energy_meV_per_magnetic_atom": -3.2}, {"order": "the ground state's order (spins opposed in all of the Gd–Gd pairs at 4.45 Å, none at 6.30 Å and none at 8.94 Å)", "energy_meV_per_magnetic_atom": -3.2}, {"order": "spins opposed in half of the Gd–Gd pairs at 4.45 Å, all at 6.30 Å and none at 8.94 Å", "energy_meV_per_magnetic_atom": -2.5}, {"order": "spins opposed in half of the Gd–Gd pairs at 4.45 Å, all at 6.30 Å and all at 8.94 Å", "energy_meV_per_magnetic_atom": -2.5}, {"order": "parallel spins", "energy_meV_per_magnetic_atom": 0}]}, "structure": {"origin_choice": 2, "cell": {"a": 6.299, "c": 8.935}, "sites": [["Cs", "2a", 0.25, 0.25, 0], ["Gd", "2b", 0.25, 0.25, 0.5], ["Se", "8m", 0.1153, 0.8847, 0.3073]], "relaxed_in": "r²SCAN+rVV10", "starting_structure": "a calculated one, made by putting other elements into a structure from the Materials Project or the Crystallography Open Database and relaxing it with the learned potential PET-OMat"}, "ground_state": {"method": "r²SCAN+rVV10", "program": "dft", "energy_above_hull_meV_per_atom": 0}, "notes_on_the_results": {"notes": ["By their coarse meshes of k-points, the list's energies can be several meV off.", "Spins are opposed in all of the Gd–Gd pairs at 4.45 Å and in none at 6.30 Å. The spins form alternating (100) layers, 3.1 Å apart.", "This is the lowest state found from eight collinear starts. The list's distances and energies, per Gd, are from rougher runs with fewer k-points, on the structure relaxed from parallel spins. With the full k-points, and relaxed only where that promised a gain, this state lies 3.2 meV per Gd below parallel spins. Relaxing this order promised next to no gain, so its structure is the one to which the parallel start relaxed. The list leaves out further states, from −2.2 up.", "At its size, the gap in r²SCAN+rVV10 is typically 20 to 40% too narrow, by our tests, and can be under half the real one."]}}